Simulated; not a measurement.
{"material": "ZrSe₂ on PtSeTe", "family": "stacked monolayers of transition-metal dichalcogenides", "design": {"first": "PtSeTe", "second": "ZrSe2"}, "what": "The band offsets of one monolayer on another. The barrier for an electron is the second sheet's conduction edge less the first's, and for a hole the first's valence edge less the second's. Where a sheet's two faces are of different elements, the one named last faces the other sheet. A polar sheet's free structure may be given either way up. No sheet's stability was tested. Structures are Cartesian, in Å.", "method": "Each free sheet is relaxed in r²SCAN+rVV10 within its structure type, after a rough relaxation in PBEsol. Its band edges against the vacuum are HSE06's, with r²SCAN's shift by spin–orbit coupling. A slightly strained common cell, relaxed in r²SCAN+rVV10, adds the dipole that joining makes. It stands for a twisted or incommensurate stack, on which the spacing and binding depend. The sheets' mixing of states and screening of each other are left out, as are excitons, and an alloy is one ordered cell. All is in VASP, without spin polarisation.", "check_against_measurements": {"summary": "Five measured barriers for electrons, all between dichalcogenides of Mo, W or Pt, were missed by 0.07 eV on average, and the difference between two that share a sheet by 0.13 eV, against 0.29 for predicting no change. Three are differences of excitons' energies that neglect their binding, so are probably too small (Baranowski 2017, Catanzaro 2023, Zhao 2024), one is converted from a valence offset (Li 2021, with Goryca 2019's gaps), and the only one from tunnelling spectra was missed by 0.26 eV (Zhang 2025). No polar sheet, no sheet of Zr, Hf or Pd, and no gap or binding energy was checked.", "properties": {"barrier for electrons": {"bar": "missed, with only five measured junctions and four independent changes, where it asks for six of each (their error in a change was 0.13 eV, against 0.29 for predicting none)", "least_change_taken_as_resolved": "0.3 eV"}}, "failed": {"barrier for holes": "an error in a change of 1.12 eV, against a bar of 0.35 and 1.07 for predicting no change, mostly through three doubtful measurements among nine"}}, "caution": "Some of these results are doubtful; see the notes after them.", "first": {"name": "PtSeTe", "formula": "PtTeSe", "structure_type": "octahedra, like CdI₂", "edges_against_the_facing_vacuum_eV": {"r2SCAN": {"valence": -4.976, "conduction": -3.849}, "HSE06": {"valence": -5.115, "conduction": -3.682}, "HSE06_with_spin_orbit_shift": {"valence": -4.844, "conduction": -3.713}}, "edges_in_this_cell's_zone": ["Γ", "0.82 Å⁻¹ from Γ"], "gap_eV": 1.131, "least_direct_gap_eV": 1.656, "vacuum_rise_from_far_to_facing_side_eV": -0.883, "before_relaxing": {"symbols": ["Se", "Pt", "Te"], "cell": [[3.6608, 0.0, 0.0], [-1.8304, 3.170346, 0.0], [0.0, 0.0, 17.188142]], "positions": [[-0.0, 2.113564, 7.0], [0.0, 0.0, 8.444454], [1.8304, 1.056782, 10.188142]]}, "relaxed": {"symbols": ["Se", "Pt", "Te"], "cell": [[3.832608, 0.0, 0.0], [-1.916304, 3.319136, 0.0], [0.0, 0.0, 16.727501]], "positions": [[-0.0, 2.212757, 7.0], [-0.0, 0.0, 8.309944], [1.916304, 1.106379, 9.727501]]}}, "second": {"name": "ZrSe2", "formula": "ZrSe2", "structure_type": "octahedra, like CdI₂", "edges_against_the_facing_vacuum_eV": {"r2SCAN": {"valence": -5.984, "conduction": -5.126}, "HSE06": {"valence": -6.212, "conduction": -4.981}, "HSE06_with_spin_orbit_shift": {"valence": -6.053, "conduction": -4.978}}, "edges_in_this_cell's_zone": ["Γ", "M"], "gap_eV": 1.075, "least_direct_gap_eV": 1.757, "vacuum_rise_from_far_to_facing_side_eV": -0.0, "before_relaxing": {"symbols": ["Se", "Zr", "Se"], "cell": [[3.8896, 0.0, 0.0], [-1.9448, 3.368492, 0.0], [0.0, 0.0, 17.069465]], "positions": [[0.0, 2.245662, 7.0], [0.0, 0.0, 8.534733], [1.9448, 1.122831, 10.069465]]}, "relaxed": {"symbols": ["Se", "Zr", "Se"], "cell": [[3.796468, 0.0, 0.0], [-1.898234, 3.287837, 0.0], [0.0, 0.0, 17.132523]], "positions": [[-0.0, 2.191892, 7.0], [-0.0, 0.0, 8.566262], [1.898234, 1.095946, 10.132523]]}}, "alignment": "type II or III, which this method doesn't settle. In the free sheets the conduction edge of ZrSe₂ is 0.13 eV below the valence edge of PtSeTe, and with the dipole it is 0.12 eV above", "barriers_from_first_into_second_eV": {"electron": -1.007, "hole": 0.95}, "stack": {"principal_strains": [[-0.0047, -0.0047], [0.0048, 0.0048]], "spacing_A": 3.572, "rigid_binding_meV_per_A2": 14.76, "rise_of_second_sheet_by_the_dipole_eV": 0.258, "before_relaxing": {"symbols": ["Se", "Pt", "Te", "Se", "Pt", "Te", "Se", "Pt", "Te", "Se", "Pt", "Te", "Se", "Pt", "Te", "Se", "Pt", "Te", "Se", "Pt", "Te", "Se", "Zr", "Se", "Se", "Zr", "Se", "Se", "Zr", "Se", "Se", "Zr", "Se", "Se", "Zr", "Se", "Se", "Zr", "Se", "Se", "Zr", "Se"], "cell": [[10.092432, 0.0, 0.0], [5.046217, 8.740302, 0.0], [0.0, 0.0, 23.289024]], "positions": [[10.092432, 5.826868, 7.0], [8.650656, 7.491687, 8.309944], [7.929769, 5.410663, 9.727501], [3.60444, 4.578254, 7.0], [12.255096, 6.243073, 8.309944], [11.534209, 4.162048, 9.727501], [7.20888, 3.329639, 7.0], [5.767104, 4.994458, 8.309944], [5.046216, 2.913434, 9.727501], [10.81332, 2.081025, 7.0], [9.371544, 3.745844, 8.309944], [8.650656, 1.664819, 9.727501], [4.325328, 0.83241, 7.0], [2.883552, 2.497229, 8.309944], [2.162664, 0.416205, 9.727501], [12.975984, 8.324097, 7.0], [6.487992, 1.248615, 8.309944], [10.813321, 7.907892, 9.727501], [6.487992, 7.075483, 7.0], [0.0, 0.0, 8.309944], [4.325329, 6.659277, 9.727501], [12.565097, 5.580662, 16.289024], [11.844209, 7.661687, 14.722762], [10.402433, 5.996868, 13.156501], [8.960657, 4.332048, 16.289024], [8.239768, 6.413073, 14.722762], [6.797992, 4.748253, 13.156501], [1.751776, 1.834819, 16.289024], [11.12332, 3.915844, 14.722762], [9.681544, 2.251024, 13.156501], [5.356216, 3.083433, 16.289024], [4.635328, 5.164458, 14.722762], [3.193552, 3.499638, 13.156501], [8.239768, 0.586204, 16.289024], [7.51888, 2.667229, 14.722762], [6.077104, 1.002409, 13.156501], [9.681545, 8.077892, 16.289024], [3.91444, 1.418615, 14.722762], [7.518881, 8.494097, 13.156501], [6.077105, 6.829277, 16.289024], [0.31, 0.17, 14.722762], [14.006873, 7.245482, 13.156501]]}, "relaxed": {"symbols": ["Se", "Pt", "Te", "Se", "Pt", "Te", "Se", "Pt", "Te", "Se", "Pt", "Te", "Se", "Pt", "Te", "Se", "Pt", "Te", "Se", "Pt", "Te", "Se", "Zr", "Se", "Se", "Zr", "Se", "Se", "Zr", "Se", "Se", "Zr", "Se", "Se", "Zr", "Se", "Se", "Zr", "Se", "Se", "Zr", "Se"], "cell": [[10.092432, 0.0, 0.0], [5.046217, 8.740302, 0.0], [0.0, 0.0, 23.442945]], "positions": [[10.091803, 5.826503, 7.002042], [8.65094, 7.492494, 8.319828], [7.933194, 5.411955, 9.749697], [3.605819, 4.58012, 7.001378], [12.253807, 6.243133, 8.321151], [11.533754, 4.161496, 9.754452], [7.210145, 3.327738, 7.000142], [5.769665, 4.992703, 8.318383], [5.048946, 2.912787, 9.754811], [10.81412, 2.081093, 7.001841], [9.37204, 3.744764, 8.32101], [8.643459, 1.661312, 9.748291], [4.323711, 0.833532, 7.0], [2.884502, 2.500102, 8.319194], [2.161065, 0.422551, 9.740913], [12.974756, 8.323882, 7.000966], [6.486325, 1.247957, 8.318377], [10.812616, 7.910239, 9.753982], [6.488011, 7.075204, 7.001157], [-0.001463, 0.000148, 8.318447], [4.329325, 6.654235, 9.740668], [12.563971, 5.578624, 16.440585], [11.843514, 7.662176, 14.884778], [10.400659, 5.995957, 13.313448], [8.960274, 4.332753, 16.440671], [8.239321, 6.413307, 14.884279], [6.792351, 4.744684, 13.319811], [1.752662, 1.836263, 16.440913], [11.123549, 3.915426, 14.887411], [9.685852, 2.253908, 13.321862], [5.355162, 3.081964, 16.442945], [4.636218, 5.16402, 14.882872], [3.194863, 3.498339, 13.314712], [8.238251, 0.588, 16.441351], [7.517983, 2.666312, 14.884382], [6.07799, 1.004459, 13.312881], [9.684859, 8.078031, 16.44176], [3.915247, 1.419144, 14.882755], [7.522052, 8.488882, 13.330274], [6.077327, 6.828388, 16.441029], [0.310671, 0.170927, 14.880376], [14.003655, 7.250519, 13.331359]]}}, "notes_on_the_results": {"warnings": ["Whatever its alignment is said to be, the junction has next to no gap, by HSE06's or r²SCAN's edges or at the k-points of the strained stack. Electrons can then cross between the sheets, which the stack's coarse k-mesh counts badly, so the dipole, the barriers and the type of alignment are unreliable."]}, "run_times": ["r²SCAN+rVV10 relaxation of a free sheet in VASP, on 8×8 k-points, 2 runs (3 atoms): 278 to 303 s each on 16 vCPUs (AMD EPYC, Intel Xeon).", "r²SCAN and HSE06 bands of a free sheet in VASP, on 12×12 k-points, 2 runs (3 atoms): 87 to 206 s each on 16 vCPUs (AMD EPYC, Intel Xeon).", "r²SCAN bands of a free sheet with spin–orbit coupling in VASP, on 24×24 k-points, 2 runs (3 atoms): 168 to 518 s each on 16 vCPUs (AMD EPYC).", "r²SCAN+rVV10 search for the stack's spacing in VASP, on 2×2 k-points (42 atoms): 1,012 s on 16 vCPUs (AMD EPYC).", "r²SCAN+rVV10 relaxation of the stack in VASP, on 2×2 k-points (42 atoms): 821 s on 16 vCPUs (Intel Xeon).", "r²SCAN+rVV10 energy and dipole of the stack in VASP, on 2×2 k-points (42 atoms): 741 s on 16 vCPUs (AMD EPYC).", "r²SCAN+rVV10 energy and dipole of the stack's lower sheet in VASP, on 2×2 k-points (21 atoms): 477 s on 16 vCPUs (AMD EPYC).", "r²SCAN+rVV10 energy and dipole of the stack's upper sheet in VASP, on 2×2 k-points (21 atoms): 249 s on 16 vCPUs (Intel Xeon)."]}